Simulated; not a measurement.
{"material": "amorphous As₂₂Te₇₈", "family": "infrared chalcogenide glasses", "design": {"base": "Te", "second": "As", "second_percent": 22, "third": null, "third_percent": 0, "fourth": null, "fourth_percent": 0}, "nominal_atomic_percent": {"As": 22.0, "Te": 78.0}, "method": "A learned potential (a NEP) made 4 melts of about 100 atoms at 1400 K. The DFT code then cooled them on r²SCAN+rVV10's own forces, from 1200 to 300 K at 14 K/ps under 0.3 GPa, at Γ, with large-core PAW datasets, a cutoff of 300 eV, a smearing of 0.15 eV, steps of 12 fs and a loose convergence of the electrons. It then relaxed the atoms and the volume at 0 K, with its usual datasets. The load was chosen to bring six trial glasses near their measured densities when a learned potential cooled them. So fast a quench leaves more disorder than a real glass has, and the composition may really crystallise or unmix. The DFT code calculated the cells in r²SCAN+rVV10 at Γ, without spin. A cell counts as relaxed if no force is over 0.15 eV/Å. A learned potential proposes how the ions follow a strain or a field, and directions in which it slides are pinned. That can leave one cell's modulus a fifth too high. The moduli are Voigt's averages, an upper bound. Neighbours are counted within 0.4 Å of the sum of their covalent radii but not across four-membered rings, and their means are over the atoms. The mean bond length averages each kind of bond's median. The formation energy is from the elements' crystals, in the same build and at the same cutoff but on their own k-meshes, with no correction. The electrons' responses are plain r²SCAN's. ε∞ and the Born charges are by perturbation theory, on a shifted 2×2×2 mesh. The spectrum is the DFT code's, of independent electrons on a 2×2×2 mesh, with the empty bands raised by HSE06's shift. Tauc's line is fitted where α is 100,000 to 400,000 per cm. The index is at 1550 nm, from that spectrum alone. The index leaves out the defects' absorption, below the Tauc gap or under 0.25 eV in r²SCAN. From that cut up to the foot of the range of Tauc's fit, or to 0.2 eV above the cut if that is higher, ε₂ is capped by a curve of Tauc's form, (1 − cut/E)², which is scaled to meet the spectrum there, so that ε₂ falls to zero with no step. That shape is a choice. The index's standard error holds the cut and the cap still. A nearly gapless cell's index can be a fifth from the others'. In plain r²SCAN the mean gap of the cells is 0.71 eV at Γ, but 0.57 eV on the spectrum's mesh, so a gap at Γ can overstate a cell's band gap.", "check_against_measurements": "None of these values has been checked against measurements.", "density_g_per_cm3": {"mean": 5.41, "standard_error": 0.041, "cells": 4}, "youngs_modulus_gpa": null, "refractive_index": {"mean": 4.238, "standard_error": 0.144, "cells": 4}, "static_dielectric_constant": {"mean": 25.836, "standard_error": 2.339, "cells": 4}, "tauc_gap_ev": {"mean": 0.741, "standard_error": 0.041, "cells": 4}, "mean_coordination": {"mean": 2.315, "standard_error": 0.029, "cells": 4}, "mean_bond_length_angstrom": {"mean": 2.717, "standard_error": 0.008, "cells": 4}, "formation_energy_ev_per_atom": {"mean": 0.119, "standard_error": 0.0, "cells": 4}, "reuss_lower_bound_on_youngs_modulus_gpa": null, "neighbours": {"As": {"As": {"number": 0.705, "median_distance_angstrom": 2.501}, "Te": {"number": 2.307, "median_distance_angstrom": 2.645}}, "Te": {"As": {"number": 0.651, "median_distance_angstrom": 2.645}, "Te": {"number": 1.468, "median_distance_angstrom": 2.81}}}, "spectrum": {"note": "Near and below the gap it includes the defect states that so fast a quench leaves. There one cell's transition can dominate, and so coarse a mesh can exaggerate it.", "photon_energy_ev": [0.2, 0.7, 1.2, 1.7, 2.2, 2.7, 3.2, 3.7], "epsilon_2": [0.0, 0.043, 6.456, 13.351, 17.177, 17.385, 15.023, 12.398]}, "each_cells_hse06_gap_between_levels_at_gamma_ev": [0.974, 1.072, 1.094, 0.969], "hse06_shift_of_the_spectrum_ev": 0.34, "each_cells_refractive_index": [4.584, 3.991, 4.01, 4.34], "notes_on_the_results": {"why_null": "Values of youngs_modulus_gpa and reuss_lower_bound_on_youngs_modulus_gpa that aren't known to be sound are left out.", "remarks": ["HSE06's highest filled and lowest empty levels at Γ may be a defect's.", "HSE06's shift is how much further apart it puts the six levels on each side of the gap, on average, than r²SCAN does.", "Tauc's line is fitted to the cells' mean r²SCAN spectrum of independent electrons, raised by HSE06's shift, where α is 100,000 to 400,000 cm⁻¹.", "The cells that have a spectrum have a mean density of 5.410 g/cm³.", "These cells' mean spectrum absorbs at the index's wavelength (α is about 2,000 cm⁻¹, before any cap), so that figure is the real part.", "The index depends on the place and the shape of its cut. With a linear ramp from 0.2 eV below the cut to 0.2 eV above it, in place of the cap, it would be 4.234."]}, "run_times": ["melt and quench on a learned NEP in LAMMPS, and an anneal on PET-MAD-S 1.6, of which only 4 hot melts are used here, 6 runs (100 atoms): 1,071 to 1,144 s each on 4 vCPUs (AMD EPYC).", "r²SCAN+rVV10 dynamics in the DFT code, for one of a quench's four stages, 16 runs (100 atoms): 166 to 213 s each on one H100.", "r²SCAN+rVV10 relaxation, 4 runs (100 atoms): 363 to 588 s each on 8 vCPUs (AMD EPYC, Intel Xeon).", "r²SCAN optical spectrum and HSE06 levels in the DFT code, 4 runs (100 atoms): 188 to 357 s each on 16 vCPUs (AMD EPYC, Intel Xeon).", "r²SCAN+rVV10 elastic constants in the DFT code, with the ions' moves proposed by the learned potential PET-MAD-S 1.6, 4 runs (100 atoms): 230 to 603 s each on 16 vCPUs (AMD EPYC, Intel Xeon).", "r²SCAN response to a field in the DFT code, 4 runs (100 atoms): 24 to 40 s each on one H100.", "r²SCAN+rVV10 force constants in the DFT code, along moves proposed by the learned potential PET-MAD-S 1.6, 4 runs (100 atoms): 198 to 295 s each on 16 vCPUs (AMD EPYC, Intel Xeon)."]}